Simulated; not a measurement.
{"formula": "MnGa2Se2S2", "space_group": "P1", "property": "surface energy and band edges", "of": {"face": "(0 1 0)", "terminations": ["Se, with Mn at 0.73 Å beneath it as cut", "Se, with Ga at 0.60 Å beneath it as cut"]}, "method": {"name": "r²SCAN on a slab", "program": "dft"}, "notes": ["The cut breaks 3.0 Ga–Se (2.41 Å) and 3.0 Mn–Se (2.55 Å) bonds per nm², for the two new faces together.", "The slab's two sides differ, so its energy and stress are their means, and any pair of numbers is in the order of the terminations.", "The slab is bare and stoichiometric. A learned potential (PET-OMat) chose its cut.", "The remaining notes are on the crystal's structure and ground state.", "r²SCAN can choose the wrong magnetic order, or give one to a crystal that really has none."], "caution": "Some of these results are doubtful; see the notes after them.", "structure": {"cell": {"a": 5.564, "b": 5.599, "c": 6.543, "alpha": 114.47, "beta": 114.74, "gamma": 90.1}, "sites": [["Mn", "1a", 0, 0, 0], ["Ga", "1a", 0.259, 0.7622, 0.4985], ["Ga", "1a", 0.4981, 0.5199, 0.9971], ["Se", "1a", 0.1149, 0.1455, 0.726], ["Se", "1a", 0.8683, 0.4003, 0.2699], ["S", "1a", 0.387, 0.8766, 0.2546], ["S", "1a", 0.6096, 0.6309, 0.7425]], "relaxed_in": "r²SCAN", "starting_structure": "a calculated one from the Open Quantum Materials Database", "slab": {"atoms": 42, "thickness_A": 29.9, "surface_cell": {"a": 5.56, "b": 6.54, "gamma": 114.7}}}, "values": {"mean_surface_energy_J_per_m2": null, "ionisation_energy_eV": null, "electron_affinity_eV": null}, "ground_state": {"method": "r²SCAN", "program": "dft", "energy_above_hull_meV_per_atom": 5, "magnetic_order": "antiferromagnetic"}, "notes_on_the_results": {"notes": ["As cut, the slab has an electric field inside, from a polar cut or from charge that passes between its sides, and it wasn't relaxed. Another termination of this face needn't have one. Such a field tilts a slab's levels, and makes its energy depend on its thickness. So its figures are unreliable, and none is given as a value.", "The remaining notes are on the crystal's structure and ground state.", "Without a U, the gap in r²SCAN of a compound with moments on an open d shell can be several times too narrow."], "on_the_method": {"known_error": "None applies, since it gives no value."}}, "run_times": {"this_property": ["The learned potential PET-OMat, first guess at the structure, which DFT may not use (14 atoms): 7 s on 4 vCPUs (Intel Xeon).", "The learned potential PET-OMat, screening and relaxations of candidate slabs, 6 runs (at most 96 atoms): from 46 s (1 face) to 5.8 min (14 faces) on 16 vCPUs (AMD EPYC), summing to 15 min.", "r²SCAN single point, 32 runs (spin-polarised): from 12 s (14 atoms, 40 k-points) to 15 min (70 atoms, 54 k-points, cell with vacuum) on 16 vCPUs (Intel Xeon), summing to 2.4 h.", "r²SCAN single point with band energies (14 atoms, 24 k-points, bands at 1 k-point, spin-polarised): 30 s on 4 vCPUs (Intel Xeon).", "HSE06 single point with band energies (14 atoms, 24 k-points, bands at 5 k-points, spin-polarised): 74 s on 16 vCPUs (Intel Xeon).", "Together these used 43 vCPU-hours.", "These runs were for 10 cuts of its faces together."]}}